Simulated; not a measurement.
{"formula": "Si3As4", "space_group": "P-43m", "property": "lattice thermal conductivity", "of": {"temperature_K": 300}, "method": {"name": "the phonons' Boltzmann equation with three-phonon, four-phonon and isotope scattering, and wave-like tunnelling between branches, on forces from r²SCAN", "program": "The DFT code, phono3py 4.13 and FourPhonon 1.3, with our own scripts for the force constants", "known_error": "In our test of r²SCAN near 300 K on 44 crystals that are bonded in three dimensions, it lay typically 13% above single crystals' measured values and 50% above polycrystals', and one in ten was off by a factor of 2."}, "notes": ["The conductivity is a mean over directions, for the perfect lattice as it is at 0 K, whether or not that survives to this temperature.", "The force constants were fitted to the forces in 84 randomly displaced supercells, with Born charges found by perturbation theory with r²SCAN.", "The strongest bonds set the cubic forces' share, which says little of a loosely held atom.", "The carriers' medians are weighted by the heat that each mode carries, and that of the free path needn't be the product of the other two. These medians follow whichever modes still carry the heat, so more scattering can raise them.", "Branches are counted from the lowest at each wavevector.", "The phonons' mesh has 1,331 wavevectors, and a listed mode's share of the heat is that of all its equivalent wavevectors together. The modes nearest Γ also stand for the longer waves that the mesh misses, so their shares, and those of the lowest frequencies, depend on the mesh.", "Tunnelling between branches is in the conductivity, and is left out of the shares of the heat and of the medians.", "The grains' walls are taken to scatter every phonon.", "Wavevectors q are in the reciprocal axes of the conventional cell."], "structure": {"cell": {"a": 5.328}, "sites": [["Si", "3c", 0, 0.5, 0.5], ["As", "4e", 0.224, 0.224, 0.224]], "relaxed_in": "r²SCAN", "starting_structure": "a calculated one from the Materials Project"}, "values": {"conductivity_W_per_m_K": 21, "isotopically_pure_conductivity_W_per_m_K": 21, "conductivity_in_100_nm_grains_W_per_m_K": 11, "frequency_below_which_heat_is_carried_in_100_nm_grains_cm-1": {"50%": 87, "90%": 180}, "percent_of_heat_by_the_lowest_three_branches_in_100_nm_grains": 57, "lattice_thermal_diffusivity_mm2_per_s": 12, "isochoric_heat_capacity_MJ_per_m3_K": 1.7, "heat_carriers": {"median_free_path_nm": 98, "median_speed_km_per_s": 2.5, "median_lifetime_ps": 34, "percent_of_heat_capacity_that_carries_half_the_heat": 2.6}, "frequency_below_which_heat_is_carried_cm-1": {"50%": 69, "90%": 140}, "percent_of_heat_by_frequency_cm-1": {"0 to 40": 19, "40 to 60": 20, "60 to 80": 22, "80 to 100": 13, "100 to 120": 10, "120 to 140": 6, "140 to 160": 4, "160 to 180": 1, "180 to 200": 1, "over 200": 4}, "percent_of_heat_by_branch": {"1": 23, "2": 23, "3": 26, "4": 3, "5": 4, "6": 4, "7 to 21": 16}, "modes_that_carry_the_most_heat": [{"branch": 3, "at": "q = (1/11, 0, 0)", "equivalent_wavevectors": 6, "frequency_cm-1": 29, "speed_km_per_s": 5.0, "lifetime_ps": 200, "percent_of_heat": 5.5}, {"branch": 3, "at": "q = (1/11, 1/11, 0)", "equivalent_wavevectors": 12, "frequency_cm-1": 44, "speed_km_per_s": 5.1, "lifetime_ps": 63, "percent_of_heat": 3.1}, {"branch": 1, "at": "q = (1/11, 1/11, 0)", "equivalent_wavevectors": 12, "frequency_cm-1": 22, "speed_km_per_s": 2.7, "lifetime_ps": 210, "percent_of_heat": 2.9}, {"branch": 3, "at": "q = (2/11, 1/11, 0)", "equivalent_wavevectors": 24, "frequency_cm-1": 65, "speed_km_per_s": 4.4, "lifetime_ps": 48, "percent_of_heat": 2.8}, {"branch": 2, "at": "q = (1/11, 0, 0)", "equivalent_wavevectors": 6, "frequency_cm-1": 20, "speed_km_per_s": 3.5, "lifetime_ps": 190, "percent_of_heat": 2.5}, {"branch": 1, "at": "q = (1/11, 0, 0)", "equivalent_wavevectors": 6, "frequency_cm-1": 20, "speed_km_per_s": 3.5, "lifetime_ps": 190, "percent_of_heat": 2.5}, {"branch": 1, "at": "q = (2/11, 1/11, 0)", "equivalent_wavevectors": 24, "frequency_cm-1": 38, "speed_km_per_s": 3.1, "lifetime_ps": 64, "percent_of_heat": 1.9}, {"branch": 3, "at": "q = (2/11, 1/11, 1/11)", "equivalent_wavevectors": 24, "frequency_cm-1": 73, "speed_km_per_s": 4.5, "lifetime_ps": 31, "percent_of_heat": 1.8}], "heat_capacity_weighted_anharmonic_linewidth_percent_of_frequency": 0.43, "cubic_forces_at_classical_thermal_displacements_percent_of_harmonic": 16, "four_phonon_percent_of_heat_carrying_phonons_scattering": 5, "tunnelling_percent_of_conductivity": 1}, "ground_state": {"method": "r²SCAN", "program": "dft", "energy_above_hull_meV_per_atom": 68, "magnetic_order": "none"}, "notes_on_the_results": {"notes": ["The conductivity would be 6% higher without four-phonon scattering, and 2% lower in the relaxation-time approximation.", "Our own correction for the longest sound waves, which phono3py's mesh samples poorly, gives 9% of the conductivity.", "By the fitted force constants, the lowest optical mode at Γ is 104 cm⁻¹, with 79% of its kinetic energy on As and 21% on Si; and the lowest mode of the waves that double the cell, at R, is 54 cm⁻¹, with 79% of its kinetic energy on As and 21% on Si. A mode can be low because its atoms are heavy, so these shares needn't show which atom is held most loosely.", "A separate calculation of its harmonic spectrum, by frozen waves, found no imaginary mode at its own wavevectors.", "The remaining notes are on the crystal's structure and ground state.", "At its size, the gap in r²SCAN is typically 20 to 40% too narrow, by our tests, and can be under half the real one."]}, "run_times": {"this_property": ["Drawing of randomly displaced supercells: 1 s on 4 vCPUs (AMD EPYC).", "r²SCAN single point, 32 runs: from 8 s (35 atoms, 12 k-points) to 14 s (35 atoms, 18 k-points) on 16 vCPUs (AMD EPYC), summing to 5.6 min.", "r²SCAN single point, 56 runs: from 10 s (21 atoms, 9 k-points) to 26 s (35 atoms, 9 k-points) on 4 vCPUs (AMD EPYC), summing to 17 min.", "r²SCAN DFPT permittivity and Born charges with their ground state (7 atoms, 256 k-points, 2,048-point k-mesh for the density and further k-points of its own for the field's response): 73 s on 4 vCPUs (Intel Xeon Platinum 8488C).", "phono3py and FourPhonon, phonon Boltzmann transport with three-phonon scattering and randomly sampled four-phonon processes, after a fit of force constants to given forces (7 atoms, 1,331 three-phonon q-points): 69 s on 16 vCPUs (AMD EPYC).", "Together these used 3.0 vCPU-hours."]}}